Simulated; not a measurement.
{"formula": "MnAl2I2Br6", "space_group": "C2/m", "property": "magnetic ground state among collinear orders", "method": {"name": "r²SCAN+U+rVV10 (U = 1.7 eV on Mn)", "program": "dft", "known_error": "On oxides and halides with a U in our tests, it told rightly whether a magnet has a net moment or is an antiferromagnet in 158 of 184, missed measured ordered moments by 0.3 μB on average, and gave an order to 10 of 11 that really have none. Its competing phases and elements may have used any of our builds. Put on one zero, their energies agreed within 0.13 meV per atom in nine of ten, but about one magnetic run in fifty ended in another state."}, "notes": ["The moments are spins alone, and a site's is that within a sphere whose radius is about 0.4 of its atom's shortest bond.", "The values with spin–orbit coupling rest on a further run, with no atom moved and the spins started along c. All the others leave it out.", "In our tests on five chlorides and bromides, the gap in r²SCAN with a U was up to 1.5 eV too narrow.", "With spin–orbit coupling a gap in r²SCAN+U+rVV10 is usually too narrow, so it needn't be nearer the real one than the gap without."], "caution": "Some of these results are doubtful; see the notes after them.", "values": {"magnetic_order": "antiferromagnetic", "kind_of_order_is_decided_in_this_method": false, "net_moment_μB_per_formula_unit": 0.0, "site_moments_μB": {"Mn": [4.57, -4.57]}, "with_spin_orbit": {"sizes_of_spin_moments_μB": {"Mn": 4.56}}, "without_it_on_the_same_k_points": {"sizes_of_spin_moments_μB": {"Mn": 4.57}}, "list_of_orders": [{"order": "the ground state's order (spins opposed in all of the Mn–Mn pairs at 6.29 Å and all at 7.86 Å)", "energy_meV_per_magnetic_atom": -0.4}, {"order": "spins opposed in all of the Mn–Mn pairs at 6.29 Å and half at 7.86 Å", "energy_meV_per_magnetic_atom": -0.3}, {"order": "spins opposed in all of the Mn–Mn pairs at 6.29 Å and none at 7.86 Å", "energy_meV_per_magnetic_atom": -0.2}, {"order": "spins opposed in none of the Mn–Mn pairs at 6.29 Å and all at 7.86 Å", "energy_meV_per_magnetic_atom": -0.2}, {"order": "parallel spins", "energy_meV_per_magnetic_atom": 0}]}, "structure": {"cell": {"a": 12.808, "b": 9.107, "c": 6.289, "beta": 93.19}, "sites": [["Mn", "2a", 0, 0, 0], ["Al", "4i", 0.1889, 0, 0.63], ["I", "4i", 0.3767, 0, 0.7505], ["Br", "4i", 0.1801, 0, 0.2591], ["Br", "8j", 0.0949, 0.1986, 0.7595]], "relaxed_in": "r²SCAN+U+rVV10 (U = 1.7 eV on Mn)", "starting_structure": "a calculated one from the Open Quantum Materials Database"}, "ground_state": {"method": "r²SCAN+U+rVV10", "program": "dft", "energy_above_hull_meV_per_atom": 9}, "notes_on_the_results": {"notes": ["By their coarse meshes of k-points, the list's energies can be several meV off.", "The lowest orders that were compared lie within 1 meV per magnetic atom of each other, so in this method the crystal would order only below about 10 K, if at all, unless other pairs of spins couple more strongly.", "The magnetic order is undecided, since the lowest states are too close to rank with confidence. One of them has a net moment of 5.0 μB per formula unit, and the values are for another. Spins are opposed in all of the Mn–Mn pairs at 6.29 Å and in all at 7.86 Å. With its spins parallel, the net moment is 5.00 μB per formula unit, which counts the spin outside the spheres too.", "This is the lowest state found from ten collinear starts. The list's distances and energies, per Mn, are from rougher runs with fewer k-points, on the structure relaxed from parallel spins. With the full k-points, and relaxed only where that promised a gain, this state lies 0.4 meV per Mn below parallel spins. Relaxing this order promised next to no gain, so its structure is the one to which the parallel start relaxed. The gap depends on the order: in r²SCAN+U+rVV10 and on the same k-points, another state, with a net moment of 5.0 μB per formula unit, has a gap that is 0.16 eV narrower. The list leaves out further states, from −0.1 up."]}}